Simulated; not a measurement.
{"formula": "K3Bi", "space_group": "P6_3/mmc", "property": "vacancy", "of": {"defect": "K vacancy", "charge": 0}, "method": {"name": "r²SCAN+rVV10 supercell, relaxed in a fixed cell", "program": "dft", "known_error": "In 25 pure metals the vacancy's energy was 0.3 eV from the measured one on average and up to 1.1 eV off, and five vacancies other than O's in compounds with a gap were 0.2 to 1.1 eV too low; no alloy or metallic compound was checked, and of magnetic compounds only two oxides, whose O vacancies were 0.3 and 0.9 eV too high."}, "notes": ["Only the neutral defect was calculated, though in a crystal with a gap a charged one may cost less.", "An element's sites are numbered in the order in which the structure lists them.", "The values leave out spin–orbit coupling.", "The remaining notes are on the crystal's structure and ground state.", "The ground state's two gaps alone don't show whether spin–orbit coupling has inverted the bands.", "Without spin–orbit coupling, the gap in r²SCAN+rVV10 of a compound of Pb, Bi or Po can be far wider than the real one, as it is in PbTe and Bi₂Te₃.", "With spin–orbit coupling a gap in r²SCAN+rVV10 is usually too narrow, unless the bands are inverted, so it needn't be nearer the real one than the gap without."], "values": {"formation_energy_with_its_atom_put_in_its_element_eV": null, "element_as": null, "change_of_net_moment_muB": null}, "structure": {"cell": {"a": 6.127, "c": 10.858}, "sites": [["K", "2b", 0, 0, 0.25], ["K", "4f", "1/3", "2/3", 0.5827], ["Bi", "2c", "1/3", "2/3", 0.25]], "relaxed_in": "r²SCAN+rVV10", "starting_structure": "a measured one from the Crystallography Open Database"}, "ground_state": {"method": "r²SCAN+rVV10", "program": "dft", "energy_above_hull_meV_per_atom": 0, "magnetic_order": "none"}, "notes_on_the_results": {"notes": ["Its energy isn't settled. Of the 49 atoms over 6.1 Å away, it moves 1 by more than the 0.5 Å that is allowed. The largest such move is K's 0.55 Å, so the supercell may be too small for it, or the crystal unstable. In a supercell of 64 atoms that repeats every 12.3 Å, the calculation gave 1.35 eV for the vacancy on K2, against bcc K (space group Im-3m). The cell's net moment changed by 0.90 μB. A lone vacancy's energy in this crystal may be very different, so nothing here counts as a value. A learned potential (PET-OMat) gave DFT its first guess."]}, "run_times": {"this_property": ["The learned potential PET-OMat, relaxations of a supercell with a vacancy (63 atoms, 2 defect positions): 40 s on 16 vCPUs (Intel Xeon).", "r²SCAN+rVV10 relaxation in a fixed cell, 9 runs (2×2×2 k-mesh): from 49 s (63 atoms, 4 steps) to 2.3 min (63 atoms, spin-polarised, 5 steps) on 16 vCPUs, summing to 13 min.", "r²SCAN+rVV10 single point, 11 runs (63 atoms, spin-polarised): from 53 s (2×2×2 k-mesh) to 2.1 min (18 k-points) on 16 vCPUs (AMD EPYC), summing to 15 min.", "r²SCAN+rVV10 single point, 2 runs (8 atoms): 8 s (4×4×4 k-mesh) and 10 s (144 k-points) on 4 vCPUs (AMD EPYC).", "Together these used 7.5 vCPU-hours.", "Its runs, timed or not, include those on the perfect crystal, but not any shared ones behind its element's energy."]}}